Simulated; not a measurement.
{"formula": "MgCN2", "space_group": "P6_3/mmc", "property": "large polarons", "method": {"name": "r²SCAN, by Fröhlich's model and Feynman's solution of it, from the band masses, the Born charges and the vibrations at Γ", "program": "dft", "known_error": "In our tests on six simple semiconductors and halides, the electrons' coupling lay within 20% of the value that follows from measurements in five (listed by Devreese, arXiv:cond-mat/0004497) and was half of it in CuCl (whose measured phonon we took from memory), and holes, edges of d or f bands and compounds of Pb, Bi or Po weren't tested."}, "notes": ["Masses are in electron masses, at the polar phonons' energy from each band edge, and α is the Fröhlich coupling. The model leaves out short-range forces, which can trap a carrier whatever its α.", "The remaining notes are on the crystal's structure and ground state.", "The gap in r²SCAN is typically 20 to 30% too narrow, by our tests."], "caution": "Some of these results are doubtful; see the notes after them.", "values": {"electron_frohlich_coupling": 2.54, "electron_polaron_binding_meV": 185, "electron_polaron_mass_m_e": 1.3, "hole_frohlich_coupling": 3.59, "hole_polaron_binding_meV": 267, "hole_polaron_mass_m_e": 4.7, "mean_longitudinal_polar_phonon_meV": 72}, "structure": {"cell": {"a": 3.263, "c": 9.421}, "sites": [["Mg", "2a", 0, 0, 0], ["C", "2c", "1/3", "2/3", 0.25], ["N", "4f", "1/3", "2/3", 0.1202]], "relaxed_in": "r²SCAN", "starting_structure": "a calculated one from the Alexandria database"}, "ground_state": {"method": "r²SCAN", "program": "dft", "energy_above_hull_meV_per_atom": 0, "magnetic_order": "none"}, "notes_on_the_results": {"notes": ["ε∞ is 3.21 and ε₀ is 8.05, and 1/ε∞ − 1/ε₀, as a mean over directions, is 0.191. The longitudinal polar modes that screen most lie between 55 and 89 meV.", "Electrons, at M: the conductivity mass is 0.75, and α uses ⟨√m⟩² = 0.84. Summed over the polar modes, α is 2.54, and with a mean phonon of 70 meV the length √(ħ/2mω) is 8.0 Å. The polaron is bound by 185 meV, and its mass is 1.3. By direction and band, the masses run from about 0.42 to 2.2 or more, so one mass stands for them only roughly.", "Holes, at Γ: the conductivity mass is 2.0, and α uses ⟨√m⟩² = 1.7, over 2 bands. Summed over the polar modes, α is 3.59, and with a mean phonon of 71 meV the length √(ħ/2mω) is 5.6 Å. The polaron is bound by 267 meV, and its mass is 4.7. The bands' mixing, which is left out, would make the polaron heavier. By direction and band, the masses run from about 0.76 to 4.7 or more, so one mass stands for them only roughly. So heavy a carrier, with so short a length, may really be a small polaron, which this model doesn't describe."]}, "run_times": {"this_property": ["r²SCAN DFPT Γ-point phonons, permittivity and Born charges with their ground state (8 atoms, 147 k-points, further k-points of its own for the field's response): 25 s on 4 vCPUs (AMD EPYC).", "r²SCAN single point with band energies, 2 runs (8 atoms, 147 k-points): 6 s (bands at 49 k-points) and 6 s (bands at 42 k-points) on 4 vCPUs (AMD EPYC).", "Together these used 2.5 vCPU-minutes."]}}